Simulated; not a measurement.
{"formula": "RbKSnBr4", "space_group": "I4mm", "property": "spin–orbit splittings at the band edges", "method": {"name": "r²SCAN with spin–orbit coupling", "program": "dft", "known_error": "In our tests on 11 semiconductors with no atom heavier than tellurium, r²SCAN's split-off energies were typically 5% under the measured ones (in Carrier and Wei, arXiv:cond-mat/0403409), while its gaps are usually too narrow, and its spin splittings have had only one test against measurement (Sakano et al., arXiv:1205.3005)."}, "notes": ["The bands, and so the gap, were made self-consistent with spin–orbit coupling, with no atom moved.", "Coordinates of k are in the reciprocal axes of the conventional cell.", "The remaining notes are on the crystal's structure and ground state.", "The gap of a halide in r²SCAN+rVV10 is typically 25 to 35% too narrow, by our tests.", "With spin–orbit coupling a gap in r²SCAN+rVV10 is usually too narrow, so it needn't be nearer the real one than the gap without."], "structure": {"cell": {"a": 5.707, "c": 16.929}, "sites": [["Rb", "2a", 0, 0, 0], ["K", "2a", 0, 0, 0.2724], ["Sn", "2a", 0, 0, 0.6362], ["Br", "2a", 0, 0, 0.4606], ["Br", "2a", 0, 0, 0.8057], ["Br", "4b", 0, 0.5, 0.1399]], "relaxed_in": "r²SCAN+rVV10", "starting_structure": "a calculated one from the Alexandria database"}, "values": {"r²SCAN_gap_without_the_coupling_eV": 1.22, "r²SCAN_gap_with_the_coupling_eV": 1.03, "valence_top_at": "zone-boundary point k = (0.5, 0.5, 0)", "conduction_bottom_at": "zone-boundary point k = (0.5, 0.5, 0)", "valence_spin_splitting_meV": 0, "valence_spin_splitting_coefficient_α_eV_Å": 0.23, "conduction_spin_splitting_meV": 0, "conduction_spin_splitting_coefficient_α_eV_Å": 0.34}, "ground_state": {"method": "r²SCAN+rVV10", "program": "dft", "energy_above_hull_meV_per_atom": 87, "magnetic_order": "none"}, "notes_on_the_results": {"notes": ["Without the coupling, neither edge is a threefold level that lies clear of the other bands, so no split-off energy is given.", "Spins at the valence edge: the band's two branches lie within 1 meV of each other. Near the zone-boundary point k = (0.5, 0.5, 0) they part by 2αk, with a linear coefficient α of 0.23 eV Å across [0 0 1] and next to nothing along it. The spins circle round the point at right angles to k, in Rashba's pattern. Their component along any one axis makes up at most 56% of their squared length, with each direction of k weighted by its splitting squared. The points that are equivalent to it, or nearly, have other axes, and over them all the share is 50%. Rashba's pattern makes up 100% of the spins' squared length, with the same weights.", "Spins at the conduction edge: the band's two branches lie within 1 meV of each other. Near the zone-boundary point k = (0.5, 0.5, 0) they part by 2αk, with a linear coefficient α of 0.34 eV Å along [1 1 0], 0.27 along [1 −1 0], and next to nothing at right angles to both. The spins turn the opposite way to k as k goes round the point, in Dresselhaus's pattern. Their component along any one axis makes up at most 67% of their squared length, with each direction of k weighted by its splitting squared. The points that are equivalent to it, or nearly, have other axes, and over them all the share is 50%. Rashba's pattern makes up 3% of the spins' squared length, with the same weights."]}, "run_times": {"this_property": ["r²SCAN single point, 2 runs (7 atoms): 11 s (32 k-points) and 17 s (147 k-points) on 4 vCPUs (Intel Xeon).", "r²SCAN single point with band energies, 3 runs (7 atoms, 32 k-points): from 13 s (bands at 14 k-points) to 19 s (bands at 41 k-points) on 4 vCPUs (Intel Xeon), summing to 45 s.", "r²SCAN+SOC single point with band energies (7 atoms, 32 k-points, with a search for the band edges over many further k-points): 38 s on 16 vCPUs (Intel Xeon).", "Together these used 15 vCPU-minutes."]}}